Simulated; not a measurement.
{"formula": "Nd2ZrSe5", "space_group": "Pnma", "property": "elastic stiffness", "method": {"name": "r²SCAN, from the stresses under strains of about 1% with the atoms relaxed, at 0 K", "program": "our DFT code", "known_error": "In our tests of r²SCAN on semiconductors and insulators without moments, the bulk modulus was typically 6% from the measured one (167 crystals), and the shear modulus 4%, mostly too high (57)."}, "notes": ["The constants are the independent ones, in Voigt's notation, with x along a and y in the plane of a and b.", "The first three moduli are a polycrystal's, as Hill's means of Reuss's and Voigt's bounds, and they give the sound speeds and the Debye temperature. The hydrostatic bulk modulus is a single crystal's, in the limit of zero pressure. The minimum conductivity is Cahill's estimate of what vibrations alone would carry in the same solid fully disordered, at high temperature, and isn't the crystal's.", "An elastically stable crystal can still have unstable vibrations.", "With 4f held in the core, any softening from those electrons' order or their response to a strain is left out. In our tests on 19 such crystals of trivalent lanthanides, eight of them elements, the bulk modulus was typically 4% from the measured one.", "The remaining notes are on the crystal's structure and ground state.", "Nd is calculated as trivalent, with its 4f electrons held in the core, so their moment and levels are left out. Its PAW file is pslibrary's, regenerated with an added f projector that was set by agreement with VASP."], "values": {"bulk_modulus_GPa": 72.3, "shear_modulus_GPa": 37.0, "young_modulus_GPa": 94.8, "poisson_ratio": 0.28, "elastically_stable": true, "elastic_constants_GPa": {"C11": 97.5, "C12": 60.3, "C13": 40.1, "C22": 137, "C23": 54.1, "C33": 120, "C44": 45.3, "C55": 34.7, "C66": 41.7}, "density_g_per_cm3": 6.52, "hydrostatic_bulk_modulus_GPa": 70.8, "bulk_modulus_bounds_GPa": [70.8, 73.7], "shear_modulus_bounds_GPa": [36.3, 37.7], "universal_anisotropy_index": 0.23, "bulk_over_shear_modulus": 1.95, "young_moduli_along_x_y_z_GPa": [68.3, 91.5, 94.5], "linear_compressibilities_along_x_y_z_per_TPa": [6.73, 2.34, 5.04], "longitudinal_sound_speed_km_per_s": 4.32, "transverse_sound_speed_km_per_s": 2.38, "mean_sound_speed_km_per_s": 2.65, "debye_temperature_K": 271, "minimum_lattice_thermal_conductivity_W_per_m_K": 0.6}, "structure": {"cell": {"a": 12.259, "b": 8.311, "c": 7.743}, "sites": [["Nd", "8d", 0.1777, 0.0028, 0.0303], ["Zr", "4c", 0.4931, 0.25, 0.0775], ["Se", "4c", 0.2066, 0.25, 0.3176], ["Se", "4c", 0.3183, 0.25, 0.8382], ["Se", "4c", 0.4957, 0.25, 0.4455], ["Se", "8d", 0.0882, 0.0367, 0.6633]], "relaxed_in": "r²SCAN", "starting_structure": "a calculated one from the Materials Project"}, "ground_state": {"method": "r²SCAN", "program": "our DFT code", "energy_above_hull_meV_per_atom": 0, "magnetic_order_without_4f_moments": "none"}, "notes_on_the_results": {"notes": ["The remaining notes are on the crystal's structure and ground state.", "At its size, the gap in r²SCAN is typically 20 to 40% too narrow, by our tests, and can be under half the real one."]}, "run_times": {"this_property": ["Our DFT code, r²SCAN relaxation in a fixed cell for the elastic constants, 7 runs (32 atoms, 24 k-points): from 48 s (3 steps) to 95 s (5 steps) on 16 vCPUs (Intel Xeon), summing to 8.3 min."]}}